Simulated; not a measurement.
{"formula": "Cs2NaLaCl6", "space_group": "Fm-3m", "property": "Seebeck coefficient against doping and temperature", "of": {"carriers": "electrons"}, "method": {"name": "Boltzmann equation at a constant relaxation time, on r²SCAN's bands with spin–orbit coupling and without rVV10", "program": "The DFT code and BoltzTraP2 26.3.1", "known_error": "In our only tests with gaps over 1 eV in r²SCAN, on three oxides and TiCoSb, whose gaps reach 2.2 eV, it fell short of all 14 measured coefficients, typically by a third."}, "notes": ["Each mass is that of one parabolic band with as many electrons and the same conductivity or Seebeck coefficient.", "While one sign of carrier conducts, the coefficient depends on how the relaxation time changes with energy, and not on its length. The second set of values has scattering in proportion to the density of states, which in doped crystals missed measurements by more, nearly always falling short, and sometimes had the wrong sign.", "Doping only moves the Fermi level in the static crystal's bands, which is crude at 10²¹ per cm³. Phonon drag and polarons are left out, and whether the crystal can be so doped or so heated isn't calculated.", "The remaining notes are on the crystal's structure and ground state.", "The gap of a halide in r²SCAN+rVV10 is typically 25 to 35% too narrow, by our tests."], "caution": "Some of these results are doubtful; see the notes after them.", "structure": {"cell": {"a": 10.897}, "sites": [["Cs", "8c", 0.25, 0.25, 0.25], ["Na", "4a", 0, 0, 0], ["La", "4b", 0.5, 0.5, 0.5], ["Cl", "24e", 0.2471, 0, 0]], "relaxed_in": "r²SCAN+rVV10", "starting_structure": "a calculated one from the Materials Project"}, "values": {"net_doping_per_cm3": [1e+18, 1e+19, 1e+20, 1e+21], "seebeck_coefficient_microvolt_per_K": {"300 K": [-921, -723, -526, -338], "600 K": [-928, -730, -531, -329], "900 K": [-993, -795, -597, -398]}, "seebeck_coefficient_with_scattering_by_density_of_states_microvolt_per_K": {"300 K": [-996, -797, -600, -406], "600 K": [-1114, -916, -717, -518], "900 K": [-1281, -1083, -884, -684]}, "conductivity_over_relaxation_time_1e18_per_ohm_m_s": {"300 K": [1.6e-05, 0.00016, 0.0016, 0.016], "600 K": [2.4e-05, 0.00024, 0.0024, 0.025], "900 K": [2.8e-05, 0.00028, 0.0028, 0.029]}, "fermi_level_above_the_conduction_band_bottom_eV": {"300 K": [-0.22, -0.16, -0.1, -0.04], "600 K": [-0.46, -0.34, -0.22, -0.1], "900 K": [-0.71, -0.53, -0.35, -0.17]}, "conductivity_mass_in_electron_masses": {"300 K": [1800, 1800, 1800, 1800], "600 K": [1200, 1200, 1200, 1100], "900 K": [1000, 1000, 1000, 990]}, "seebeck_mass_in_electron_masses": {"300 K": [27, 27, 28, 30], "600 K": [14, 14, 14, 14], "900 K": [16, 16, 16, 16]}, "highest_power_factor_over_relaxation_time_1e10_W_per_m_K2_s": {"300 K": 0.18, "600 K": 0.27, "900 K": 0.45}, "doping_at_that_power_factor_per_cm3": {"300 K": 1e+21, "600 K": 1e+21, "900 K": 1e+21}, "seebeck_coefficient_at_that_power_factor_microvolt_per_K": {"300 K": -338, "600 K": -329, "900 K": -398}, "gap_of_these_bands_eV": 5.31}, "ground_state": {"method": "r²SCAN+rVV10", "program": "dft", "energy_above_hull_meV_per_atom": 17, "magnetic_order": "none"}, "notes_on_the_results": {"notes": ["The electrons are so heavy that they may hop rather than move in bands, which the calculation assumes.", "The bands have a gap of 5.31 eV, against a gap of 5.39 eV without spin–orbit coupling. r²SCAN puts empty f bands too low and filled ones too high, so these results would be unreliable if the narrow f bands of La lay near a band edge, which this calculation doesn't tell.", "Within 0.3 eV of their bottom, the conduction bands have minima at Γ (one valley), at X (one valley, 0.08 eV higher), at L (one valley, 0.10 eV higher) and at L (one valley, 0.27 eV higher). Valleys with a barrier of under 15 meV between them count as one. Where two bands cross, the interpolation can make the crossing look like a valley.", "The sums count the calculated bands' states within 1.2 eV of the band edges, with BoltzTraP2's limit on the Fermi function's argument (fd._FD_XMAX) set to 60. For the second set, our script finds the mean squared velocity at each energy in bins of 0.005 meV, on up to eight randomly shifted k-meshes. Some of the higher conduction bands in that range were left out, which can make the values at 900 K slightly off.", "BoltzTraP2 interpolated the bands from 37 k-points that symmetry leaves distinct, and misses further points near the edges by about 1 meV. As a check, the sums were repeated with those further points in the interpolation, with other random shifts. That changes the given tables of Seebeck coefficients and conductivities by 3% or less, with a coefficient's size taken as at least 86 μV/K and at most 500.", "The highest power factor is sought among the dopings of 10¹⁷ to 10²¹ per cm³ that give the coefficient the carriers' own sign, and leave the Fermi level within 0.5 eV of the gap. At 300, 600 and 900 K it is still rising at one of those limits."]}, "run_times": {"this_property": ["r²SCAN single point, 2 runs (10 atoms): 5 s (3×3×3 k-mesh) and 7 s (5×5×5 k-mesh) on 4 vCPUs (AMD EPYC).", "r²SCAN single point with band energies, 2 runs (10 atoms, 3×3×3 k-mesh): 7 s (bands at 2 k-points) and 10 s (bands at 20 k-points) on 4 vCPUs (AMD EPYC).", "r²SCAN+SOC single point with band energies, 2 runs (10 atoms, 3×3×3 k-mesh): 7 s (bands at 10 k-points) and 14 s (bands at 55 k-points) on 16 vCPUs (AMD EPYC).", "BoltzTraP2, band interpolation and Boltzmann transport, 2 runs (10 atoms, 24 bands): 70 s (37 irreducible k-points) and 73 s (65 irreducible k-points) on 4 vCPUs (AMD EPYC).", "BoltzTraP2, band interpolation and search for valleys (10 atoms, 24 bands, 37 irreducible k-points): 2 s on 4 vCPUs (Intel Xeon).", "Together these used 17 vCPU-minutes."]}}